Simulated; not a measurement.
{"formula": "YbIn2", "space_group": "P6_3/mmc", "property": "Bader charges", "method": {"name": "r²SCAN, with Bader's analysis of the density", "program": "our DFT code", "known_error": "In our tests on over 100 crystals, our DFT code's and VASP's mean charges of an element differed by 0.01 e in the median, and by about 0.3 e at most, in perchlorates, where our DFT code's match a calculation with all the electrons."}, "notes": ["A Bader charge is not an oxidation state: in a salt it's usually smaller, and in an alloy it also counts how the atoms share the space.", "Our own script averages the atoms' charges, and gives any maximum of the density on a bond between two like atoms of a non-metal or metalloid to those atoms.", "Electrons between the atoms, as in an electride, count as an atom's unless the density has a maximum there.", "The values leave out spin–orbit coupling.", "The remaining notes are on the crystal's structure and ground state.", "r²SCAN binds trivalent Yb too weakly, by about 0.6 eV for each Yb atom beyond its usual error, and divalent YbCl₂ by 0.4, in our tests against measurement. It also puts Yb's filled 4f levels too high, which narrows the gap of a compound of divalent Yb or closes it."], "caution": "The crystal's structure or ground state is in some doubt; see the notes after the results.", "structure": {"cell": {"a": 4.891, "c": 7.58}, "sites": [["Yb", "2b", 0, 0, 0.25], ["In", "4f", "1/3", "2/3", 0.046]], "relaxed_in": "r²SCAN", "starting_structure": "a calculated one from the Materials Project"}, "values": {"mean_charges_e": {"Yb": 1.27, "In": -0.64}, "mean_basin_volumes_Å3": {"Yb": 19.0, "In": 29.8}}, "ground_state": {"method": "r²SCAN", "program": "our DFT code", "energy_above_hull_meV_per_atom": 0, "magnetic_order": "none"}, "notes_on_the_results": {"notes": ["The remaining notes are on the crystal's structure and ground state.", "Learned potentials relaxed some other structures of this formula and put them higher, and DFT didn't calculate them, so one may still be lower.", "Spin–orbit coupling takes the ground state's density of states at the Fermi level from 0.31 to 1.76 per eV per atom. So large a change may come from a sharp peak, and is then unreliable."]}, "run_times": {"this_property": ["Our DFT code, r²SCAN single point with Bader charges (6 atoms, 700 k-points): 17 s on 4 vCPUs (AMD EPYC)."]}}